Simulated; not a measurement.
{"formula": "Fe3Zn22", "space_group": "C2/m", "property": "relaxed structure and formation energy", "method": {"name": "r²SCAN", "program": "dft", "known_error": "On magnetic metals in our tests, it missed measured formation enthalpies by 0.08 eV per atom and volumes by 2% on average. Its competing phases and elements may have used any of our builds. Put on one zero, their energies agreed within 0.13 meV per atom in nine of ten, but about one magnetic run in fifty ended in another state."}, "notes": ["A learned potential took the relaxation's first steps, and DFT finished it. No distortion of lower symmetry was looked for, except any that an order of spins or orbitals brings, so the crystal may be unstable against one.", "The hull is built from a list of measured and predicted phases of these elements, in the same method. Most of those were relaxed by a learned potential and then loosely by DFT, which in a few left the potential's cell as it was.", "In our tests the cohesive energies of 22 transition metals missed by 0.4 eV per atom on average, and a compound carries its elements' errors in proportion.", "The states at the Fermi level are averaged over about 0.1 eV.", "A label such as Fe1 counts that element's sites, in the structure's order.", "The formation energy is relative to ferromagnetic bcc Fe and hcp Zn.", "Our list of phases has no other structure of this formula, so none was compared.", "r²SCAN puts the magnetic metals Cr, Fe and Co too low in energy beside many of their compounds, so one that has been made can seem unstable, most of all where that element is among its competing phases. In our tests, the formation energies of CoSb, Co₂P, Zr₂Co, HfCo₂, FeGe, FeSi and Cr₃Si lay about 0.1 to 0.2 eV per atom above measured ones, but those of Pt's alloys with Cr or Fe (CrPt₃, FePt, FePt₃ and Fe₃Pt) lay about as far below.", "r²SCAN can give a metal moments that are too large, or that the real one lacks, and can choose the wrong order."], "structure": {"cell": {"a": 13.061, "b": 7.496, "c": 7.616, "beta": 110.29}, "sites": [["Fe", "2a", 0, 0, 0], ["Fe", "4i", 0.3485, 0, 0.5604], ["Zn", "4h", 0, 0.318, 0.5], ["Zn", "4i", 0.0228, 0, 0.676], ["Zn", "4i", 0.1733, 0, 0.2849], ["Zn", "4i", 0.3146, 0, 0.8767], ["Zn", "4i", 0.3584, 0, 0.2275], ["Zn", "8j", 0.0451, 0.2919, 0.188], ["Zn", "8j", 0.1577, 0.1796, 0.9673], ["Zn", "8j", 0.1929, 0.1877, 0.5977]], "relaxed_in": "r²SCAN", "before_relaxation": {"source": "a guess, made by putting other elements into another crystal's structure, and relaxing or resizing it with learned potentials", "space_group": "C2/m", "cell": {"a": 13.249, "b": 7.435, "c": 7.626, "beta": 110.53}, "sites": [["Fe", "2a", 0, 0, 0], ["Fe", "4i", 0.347, 0, 0.5638], ["Zn", "4h", 0, 0.3193, 0.5], ["Zn", "4i", 0.022, 0, 0.6753], ["Zn", "4i", 0.1718, 0, 0.2864], ["Zn", "4i", 0.3161, 0, 0.8811], ["Zn", "4i", 0.3574, 0, 0.2289], ["Zn", "8j", 0.044, 0.2924, 0.1873], ["Zn", "8j", 0.1581, 0.1793, 0.9669], ["Zn", "8j", 0.1943, 0.1921, 0.6051]]}}, "values": {"formation_energy_eV_per_atom": -0.003, "energy_above_hull_meV_per_atom": 11, "cohesive_energy_eV_per_atom": 1.86, "band_gap_eV": 0.0, "states_at_fermi_level_per_eV_per_atom": 0.26, "unenhanced_sommerfeld_coefficient_mJ_per_K2_per_mol_of_atoms": 0.61, "density_g_per_cm3": 7.63, "volume_Å3_per_atom": 13.99, "magnetic_order": "ferromagnetic", "kind_of_order_is_decided_in_this_method": true, "net_moment_μB_per_formula_unit": 5.46, "dimensions_of_bonding": 3, "is_polar": false, "nearest_neighbours_Å": {"Fe–Zn": 2.49, "Zn–Zn": 2.52}, "neighbours": {"Fe1": "12 Zn at 2.53 to 2.59 Å [icosahedron]", "Fe2": "11 Zn at 2.49 to 2.60 Å", "Zn1": "9 Zn at 2.56 to 2.73 Å and 2 Fe at 2.57 Å", "Zn2 and Zn5": "12 Zn at 2.53 to 3.19 Å and 1 Fe at 2.58 to 2.59 Å", "Zn3 and Zn6": "2 Fe at 2.49 to 2.57 Å and 10 Zn at 2.58 to 3.15 Å", "Zn4": "9 Zn at 2.53 to 2.73 Å and 1 Fe at 2.60 Å", "Zn7": "11 Zn at 2.52 to 3.01 Å and 1 Fe at 2.54 Å", "Zn8": "12 Zn at 2.56 to 3.24 Å and 2 Fe at 2.57 and 2.60 Å"}, "lowest_mixture_of_other_formulas": [{"formula": "FeZn13", "space_group": "C2/m", "share_of_atoms": 0.794, "formation_energy_eV_per_atom": -0.009, "structure_is_from": "the Materials Project"}, {"formula": "Fe4Zn9", "space_group": "I-43m", "share_of_atoms": 0.206, "formation_energy_eV_per_atom": -0.031, "structure_is_from": "the Materials Project"}], "energy_above_that_mixture_meV_per_atom": 11}, "notes_on_the_results": {"notes": ["The relaxed crystal is itself among the listed phases, one built by analogy with a form of Ni₃Zn₂₂."]}, "run_times": {"relaxation_and_ground_state": ["The learned potential PET-OMat, first guess at the structure, which DFT may not use (25 atoms): 9 s on 4 vCPUs (AMD EPYC).", "r²SCAN single point (25 atoms, 3×3×3 k-mesh, spin-polarised): 47 s on 4 vCPUs (Intel Xeon).", "r²SCAN single point, 28 runs: from 12 s (25 atoms, 135 k-points, light settings) to 4.6 min (50 atoms, 147 k-points, spin-polarised) on 16 vCPUs, summing to 22 min.", "r²SCAN relaxation, 4 runs (spin-polarised): from 50 s (25 atoms, 120 k-points, 5 steps) to 1.7 min (25 atoms, 294 k-points, 5 steps) on 16 vCPUs, summing to 5.0 min.", "r²SCAN single point with band energies (25 atoms, 294 k-points, bands at 164 k-points, spin-polarised): 2.2 min on 16 vCPUs (Intel Xeon).", "Together these used 7.9 vCPU-hours."]}}